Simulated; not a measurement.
{"formula": "AuIrS2", "space_group": "P6_3/mmc", "property": "refractive index and optical absorption", "method": {"name": "r²SCAN by independent particles, moved to HSE06's gap, without excitons, local fields, phonons or spin–orbit coupling", "program": "dft", "known_error": "In our tests on 54 crystals with direct gaps over 1.2 eV, it missed the refractive index measured below the gap by 3% on average, while Abbe numbers were about a quarter too high, and absorption near the edge was often only half the measured."}, "notes": ["If p, d or f levels of Au and Ir form a band edge, spin–orbit coupling mixes them, which can brighten a weak or forbidden transition, though not one that parity forbids, and can shrink the spread between polarisations.", "The onsets share the error of HSE06's gap. In our tests on nine compounds of Pd, Pt or Ir without moments, none an oxide, fluoride or chloride, HSE06 missed the measured gap by 0.3 eV on average, either way.", "Coordinates of k are in the reciprocal axes of the conventional cell.", "The remaining notes are on the crystal's structure and ground state.", "The gap in r²SCAN is typically 20 to 30% too narrow, by our tests."], "structure": {"cell": {"a": 3.58, "c": 13.851}, "sites": [["Au", "2c", "1/3", "2/3", 0.25], ["Ir", "2a", 0, 0, 0], ["S", "4f", "1/3", "2/3", 0.0837]], "relaxed_in": "r²SCAN", "starting_structure": "a calculated one from the Alexandria database"}, "values": {"refractive_index_at_long_wavelengths": 3.12, "electronic_permittivity": 9.75, "refractive_index_at_589_nm": 3.55, "refractive_index_at_589_nm_by_polarisation": {"across c": 3.39, "along c": 3.83}, "birefringence_at_long_wavelengths": 0.157, "birefringence_at_589_nm": 0.442, "abbe_number": null, "onset_of_direct_absorption_at_1_per_μm_eV": 2.42, "onset_above_band_gap_eV": 0.35, "onset_of_direct_absorption_at_10_per_μm_eV": 2.45, "direct_absorption_at_589_nm_per_μm": 0, "efficiency_of_an_ideal_solar_cell_0.5_μm_thick_by_direct_absorption_percent": 11.7}, "ground_state": {"method": "r²SCAN", "program": "dft", "energy_above_hull_meV_per_atom": 0, "magnetic_order": "none"}, "notes_on_the_results": {"notes": ["Every transition is moved up by 0.79 eV, which makes the least direct gap 2.42 eV, as in HSE06. The band gap in HSE06 is 2.07 eV, and without phonons nothing is absorbed between the two.", "The transition across r²SCAN's least direct gap, at a point near k = (0.26, 0.04, 0), is weak: its Kane energy 2|p|²/m is 0.77 eV, as a mean over polarisations (0.00 across c and 2.3 along c). The first transition at that point whose mean Kane energy is 1 eV or more lies 1.85 eV higher. But absorption is strong just above that gap, so the transition across the least direct gap doesn't describe the edge.", "Some polarisation reaches 1 per μm at 2.42 eV, and at 2.76 eV all of them do, a spread of 0.34 eV. By axis, it is first reached at 2.76 eV across c and 2.42 eV along c.", "Up to 9 eV, the mean ε₂, smoothed by 0.1 eV, has peaks of 12 at 4.4 eV, 13 at 5.2 eV, 11 at 6.2 eV and 6.9 at 8.1 eV.", "The mean index rises by 0.3896 from 656 to 486 nm, for an Abbe number of 6.5, which doesn't count, since the crystal absorbs at or near those wavelengths.", "Sunlight (AM1.5G) offers 13.0 mA/cm² above the band gap of 2.07 eV, of which a film 500 nm thick on a mirror, with no reflection at its front, absorbs 7.2 by direct transitions. With only the radiative loss of a perfect absorber with that gap, a film's efficiency would be 11.7%. With so indirect a gap a real film also absorbs with a phonon's help, as silicon does, and could be far more efficient."]}, "run_times": {"this_property": ["HSE06 single point with band energies (8 atoms, 128 k-points, bands at 6 k-points): 38 s on 16 vCPUs (AMD EPYC).", "r²SCAN single point with independent-particle optics, 2 runs (8 atoms, 128 k-points): 9 s (1 k-point for the optics, 24 empty bands) and 3.0 min (41 empty bands, k·p interpolation between the k-points) on 4 vCPUs (AMD EPYC).", "Together these used 23 vCPU-minutes."]}}